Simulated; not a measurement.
{"formula": "Ba2TaVS6", "space_group": "C2/m", "property": "relaxed structure and formation energy", "method": {"name": "r²SCAN", "program": "dft", "known_error": "On compounds other than oxides and halides in our tests, it missed measured formation enthalpies by 0.06 eV per atom and volumes by 1.6% on average. Its competing phases and elements may have used any of our builds. Put on one zero, their energies agreed within 0.13 meV per atom in nine of ten, but about one magnetic run in fifty ended in another state."}, "notes": ["A learned potential took the relaxation's first steps, and DFT finished it. No distortion of lower symmetry was looked for, except any that an order of spins or orbitals brings, so the crystal may be unstable against one.", "The values with spin–orbit coupling rest on a further run, with no atom moved and the spins started along c. All the others leave it out.", "The hull is built from a list of measured and predicted phases of these elements, in the same method. Most of those were relaxed by a learned potential and then loosely by DFT, which in a few left the potential's cell as it was.", "In our tests the cohesive energies of 22 transition metals missed by 0.4 eV per atom on average, and a compound carries its elements' errors in proportion.", "A label such as Ba1 counts that element's sites, in the structure's order.", "The formation energy is relative to bcc Ba, bcc Ta, bcc V and orthorhombic S₈.", "Our list of phases has no other structure of this formula, so none was compared.", "Its gap is called direct or indirect in the zone of the magnetic cell, which is twice as large as the crystal's primitive cell and folds its bands.", "r²SCAN can choose the wrong magnetic order, or give one to a crystal that really has none."], "caution": "Some of these results are doubtful; see the notes after them.", "structure": {"cell": {"a": 11.902, "b": 6.807, "c": 12.315, "beta": 112}, "sites": [["Ba", "4i", 0.1282, 0, 0.3698], ["Ba", "4i", 0.2869, 0, 0.8753], ["Ta", "2a", 0, 0, 0], ["Ta", "2d", 0, 0.5, 0.5], ["V", "4i", 0.425, 0, 0.2448], ["S", "4i", 0.2186, 0, 0.0991], ["S", "4i", 0.3664, 0, 0.6087], ["S", "8j", 0.016, 0.2507, 0.8654], ["S", "8j", 0.1224, 0.2537, 0.6397]], "relaxed_in": "r²SCAN", "before_relaxation": {"source": "a calculated one from the Alexandria database", "space_group": "R-3m", "cell": {"a": 6.859, "c": 34.123}, "sites": [["Ba", "6c", 0, 0, 0.1231], ["Ba", "6c", 0, 0, 0.2922], ["Ta", "3a", 0, 0, 0], ["Ta", "3b", 0, 0, 0.5], ["V", "6c", 0, 0, 0.4136], ["S", "18h", 0.1644, 0.8356, 0.4565], ["S", "18h", 0.1661, 0.8339, 0.6255]]}}, "values": {"formation_energy_eV_per_atom": -1.718, "energy_above_hull_meV_per_atom": 25, "cohesive_energy_eV_per_atom": 5.16, "band_gap_eV": 0.21, "gap_is_direct": false, "least_direct_gap_eV": 0.26, "density_g_per_cm3": 5.02, "volume_Å3_per_atom": 23.13, "magnetic_order": "antiferromagnetic", "kind_of_order_is_decided_in_this_method": false, "net_moment_μB_per_formula_unit": 0.0, "formation_energy_with_spin_orbit_eV_per_atom": -1.717, "band_gap_with_spin_orbit_eV": 0.2, "dimensions_of_bonding": 3, "is_polar": false, "nearest_neighbours_Å": {"V–S": 2.4, "Ta–S": 2.42, "Ba–S": 3.15}, "neighbours": {"Ba1": "12 S at 3.23 to 3.87 Å [BaS₁₂ anticuboctahedron]", "Ba2": "12 S at 3.15 to 3.74 Å [BaS₁₂ cuboctahedron]", "Ta1": "6 S (2 at 2.42 and 4 at 2.44 Å) [TaS₆ octahedron]", "Ta2": "6 S (2 at 2.43 and 4 at 2.45 Å) and 2 V at 2.93 Å [TaS₆ octahedron, angles 86 to 94°]", "V": "6 S at 2.40 to 2.46 Å and 1 Ta at 2.93 Å [VS₆ octahedron]", "S1": "1 Ta at 2.42 Å, 1 V at 2.44 Å (Ta–S–V 165°) and 4 Ba (1 at 3.15, 2 at 3.42 and 1 at 3.87 Å)", "S2, S3 and S4": "1 Ta at 2.43 to 2.45 Å, 1 V at 2.40 to 2.46 Å (Ta–S–V 73 to 169°) and 4 Ba at 3.23 to 3.77 Å"}, "lowest_mixture_of_other_formulas": [{"formula": "Ba3Ta2S8", "space_group": "P2/m", "share_of_atoms": 0.65, "formation_energy_eV_per_atom": -1.817, "structure_is_from": "the Materials Project"}, {"formula": "V3S4", "space_group": "C2/m", "share_of_atoms": 0.175, "formation_energy_eV_per_atom": -1.304, "structure_is_from": "the Materials Project"}, {"formula": "Ba3V2S7", "space_group": "P6_3", "share_of_atoms": 0.15, "formation_energy_eV_per_atom": -1.826, "structure_is_by_analogy": true}, {"formula": "BaS", "space_group": "Fm-3m", "share_of_atoms": 0.025, "formation_energy_eV_per_atom": -2.428, "structure_is_from": "the Materials Project"}], "energy_above_that_mixture_meV_per_atom": 25}, "notes_on_the_results": {"notes": ["The crystal's relaxation began in space group R-3m with 20 atoms in the primitive cell, and didn't keep that symmetry.", "Through its 12 S, Ba1 shares faces with 7 Ba, 4 Ta and 3 V, and corners with 9 Ba and 3 V. Through its 12 S, Ba2 shares faces with 7 Ba, 3 Ta and 4 V, and corners with 9 Ba and 3 Ta. Through its 6 S, Ta1 shares faces with 8 Ba, and corners with 6 V. Through its 6 S, Ta2 shares faces with 6 Ba and 2 V, and corners with 6 Ba. Through its 6 S, V shares faces with 7 Ba and 1 Ta, and corners with 3 Ba and 3 Ta.", "The magnetic order is undecided, since the states that were compared may fill their orbitals differently.", "Spin–orbit coupling changes the gap by at most a third, and on average narrows the direct gaps by under a third of the least one, so the bands are taken not to be inverted by it. Its band edges weren't searched for again with spin–orbit coupling, so its gap with that may be too wide.", "Calculated moments can open a gap as narrow as this crystal's in one that is really a metal, as r²SCAN's do in TaSe₂, though a real gap may also be wider."]}, "run_times": {"relaxation_and_ground_state": ["The learned potential PET-OMat, first guess at the structure, which DFT may not use (20 atoms): 10 s on 4 vCPUs (AMD EPYC).", "r²SCAN single point, 3 runs (20 atoms): from 14 s (108 k-points, light settings) to 18 s (25 k-points, spin-polarised) on 4 vCPUs (AMD EPYC), summing to 49 s.", "r²SCAN single point, 16 runs (spin-polarised): from 9 s (20 atoms, 108 k-points, light settings) to 91 s (40 atoms, 120 k-points) on 16 vCPUs (AMD EPYC), summing to 9.4 min.", "r²SCAN relaxation, 4 runs (spin-polarised): from 22 s (20 atoms, 108 k-points, 7 steps) to 2.9 min (40 atoms, 120 k-points, 6 steps) on 16 vCPUs (AMD EPYC), summing to 6.3 min.", "r²SCAN single point, 2 runs (spin-polarised, light settings): 24 s (20 atoms, 108 k-points) and 29 s (40 atoms, 64 k-points) on 16 vCPUs (AMD EPYC).", "r²SCAN single point with band energies, 3 runs (40 atoms, spin-polarised): from 28 s (15 k-points, bands at 10 k-points) to 96 s (48 k-points, bands at 42 k-points) on 16 vCPUs (AMD EPYC), summing to 3.1 min.", "r²SCAN+SOC single point with band energies (40 atoms, 15 k-points, bands at 10 k-points): 84 s on 16 vCPUs (AMD EPYC).", "Together these used 5.7 vCPU-hours."]}}